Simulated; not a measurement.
{"formula": "Rb2PtF8", "space_group": "C2/m", "property": "a calculation that gave no result", "of": {"calculation": "magnetocrystalline anisotropy", "settings": {"functional": "r2SCAN", "self-consistent": false}}, "method": {"name": "magnetocrystalline anisotropy, for the crystal as relaxed in r²SCAN", "program": "dft"}, "notes": ["The remaining notes are on the crystal's structure and ground state.", "The magnetic orders were compared without spin–orbit coupling, which is strong on Pt, and can change which is lowest.", "r²SCAN can choose the wrong magnetic order, or give one to a crystal that really has none."], "caution": "The crystal's structure or ground state is in some doubt; see the notes after the results.", "structure": {"cell": {"a": 11.564, "b": 8.287, "c": 5.065, "beta": 113.6}, "sites": [["Rb", "4i", 0.3288, 0, 0.7021], ["Pt", "2a", 0, 0, 0], ["F", "4i", 0.0964, 0, 0.7776], ["F", "4i", 0.4334, 0, 0.3029], ["F", "8j", 0.111, 0.1595, 0.2426]], "relaxed_in": "r²SCAN", "starting_structure": "a calculated one from the Alexandria database"}, "ground_state": {"method": "r²SCAN", "program": "dft", "energy_above_hull_meV_per_atom": 41, "magnetic_order": "antiferromagnetic", "kind_of_order_is_decided_in_this_method": false}, "notes_on_the_results": {"notes": ["The anisotropy is not settled, since spin–orbit coupling cants the spins or mixes the levels too strongly for second variation to hold. Second variation gives K = 109.03 MJ/m³, which isn't given as a value. Spin–orbit coupling is added to the collinear state by second variation. In r²SCAN the spin moments within atomic spheres are Pt ±0.39, F1 ±0.11, F2 ±0.48, F3 ±0.05 μB. The magnetic atoms are taken to be those of Pt. Without spin–orbit coupling, and on a rough k-mesh, the gap is about 0.3 eV. The finest k-mesh has 360 points, with 238 empty bands and a smearing of 0.05 eV.", "The remaining notes are on the crystal's structure and ground state.", "Started from a learned potential's guess instead, DFT relaxes the crystal into another form, with space group C2/m and 17.62 Å³ per atom, which is 17 meV per atom lower, and which the energy above the hull doesn't count.", "Without a U, the gap in r²SCAN of a compound with moments on an open d shell can be several times too narrow.", "By the formula's charges, its Pt has four 5d electrons, and in an octahedron spin–orbit coupling usually leaves such an ion with no moment (J = 0). So the real crystal may well have no moments on Pt, and no order of them. In our tests K₂OsBr₆ and Ba₂YIrO₆ kept their moments even with the coupling, though both are really non-magnetic (Warzanowski et al., doi:10.1103/PhysRevB.108.125120, 2023; and Hammerath et al., arXiv:1707.06027, 2017)."]}, "run_times": {"this_calculation": ["r²SCAN single point with force-theorem magnetic anisotropy, 2 runs (22 atoms, 45 k-points, spin-polarised): 2.1 min and 7.5 min (360-point k-mesh for the non-self-consistent bands) on 16 vCPUs (Intel Xeon).", "pymatgen, Ewald sums of magnetic dipoles: 2 s on 4 vCPUs (AMD EPYC).", "Together these used 2.6 vCPU-hours."]}}